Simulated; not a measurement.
{"formula": "YAu3Al3", "space_group": "P2_1/m", "property": "orbital make-up of the electronic states", "method": {"name": "r²SCAN, with Löwdin's projections of the states", "program": "our DFT code", "known_error": "In our tests on 61 crystals, our DFT code and VASP agreed within 0.05 eV on a centre and 1 point on a share nine times in ten, but another choice of orbitals often changes a share by 10 to 60% of itself, and typically moves a centre by 0.1 eV, or by 0.3 for an early metal's d and 0.7 for a metal's p."}, "notes": ["Our DFT code projects the states on free atoms' orbitals, made orthogonal by Löwdin's method, and our own script averages over energy, so counts and shares are approximate.", "A shell's centre is the mean energy of the middle 80% of its filled states, over all its element's atoms, and its marks are the means around their 10% and 90% points. Its count includes its share of the bonds, so a formally empty shell has one too.", "Energies are from the Fermi level, and states are counted down to −12 eV, or −17 for Y 4d and Al 3p. A shell may have gaps between its marks, so its centre is a mean and needn't be a level. Weight in a distant band can pull a mark far out, and the centre too.", "Densities of states are of both spins, and are converged to about 5%, except beside narrow peaks and in dips. Those at the Fermi level are averaged over about 0.1 eV, so beside a steep edge they take in its tail.", "The rest of the states lies in shells that aren't named, such as most elements' outer s, or in no orbital, as between the atoms. Most metals' empty p shells aren't projected on, so their neighbours' counts and shares take in part of that weight.", "The d shell of Y is wide enough to take in part of the neighbours' states, so its weight in the filled states and at the Fermi level can be too high.", "These states are calculated without spin–orbit coupling, which would split Au 5d."], "values": {"filled_shells": {"Y 4d": {"electrons_per_atom": 2.3, "centre_eV": -2.65, "lower_mark_eV": -6.8, "upper_mark_eV": -0.3}, "Au 5d": {"electrons_per_atom": 9.6, "centre_eV": -5.47, "lower_mark_eV": -6.7, "upper_mark_eV": -3.8}, "Al 3p": {"electrons_per_atom": 2.3, "centre_eV": -3.72, "lower_mark_eV": -7.8, "upper_mark_eV": -0.6}}, "states_at_the_fermi_level_per_eV_per_atom": 0.36, "mean_states_per_eV_per_atom_in_ranges_from_the_fermi_level": {"−1.5 to 0 eV": 0.41, "−0.3 to 0 eV": 0.35, "0 to 0.3 eV": 0.33, "0 to 1.5 eV": 0.27}, "shares_at_the_fermi_level_percent": {"Al 3p": 42, "Y 4d": 27, "Au 5d": 9, "the rest": 22}, "states_at_the_fermi_level_per_eV_per_atom_of_its_element": {"Y 4d": 0.69, "Au 5d": 0.076, "Al 3p": 0.35}}, "structure": {"cell": {"a": 7.007, "b": 4.402, "c": 8.881, "beta": 107.03}, "sites": [["Y", "2e", 0.1547, 0.25, 0.299], ["Au", "2e", 0.0933, 0.25, 0.6362], ["Au", "2e", 0.6743, 0.25, 0.437], ["Au", "2e", 0.7305, 0.25, 0.9423], ["Al", "2e", 0.1003, 0.25, 0.9255], ["Al", "2e", 0.4893, 0.25, 0.6589], ["Al", "2e", 0.5051, 0.25, 0.1241]], "relaxed_in": "r²SCAN", "starting_structure": "a calculated one from the Alexandria database"}, "ground_state": {"method": "r²SCAN", "program": "our DFT code", "energy_above_hull_meV_per_atom": 45, "magnetic_order": "none"}, "notes_on_the_results": {"notes": ["Within 1.5 eV of the Fermi level the density of states, per eV and atom and averaged over about 0.1 eV, is highest (0.49) at −0.85 eV. Within 1.5 eV of the Fermi level it is lowest (0.16) at the upper end of that range."]}, "run_times": {"this_property": ["Our DFT code, r²SCAN single point with density of states (14 atoms, 240 k-points, 1,200-point k-mesh for the density of states): 47 s on 16 vCPUs (AMD EPYC)."]}}